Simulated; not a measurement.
{"formula": "La3LuSe6", "space_group": "Pnnm", "property": "relaxed structure and ground state", "method": {"name": "vdW-DF-cx", "program": "VASP 6.6.1", "in_general": "The crystal is relaxed with density functional theory in VASP, a plane-wave PAW code, using vdW-DF-cx, a nonlocal van der Waals functional, with spin. DFT starts from a learned potential's guess (PET-MAD or PET-OMat) where that lies near the starting structure, and from the starting structure too where the guess goes far. A few collinear magnetic orders are tried wherever a moment survives, and the relaxation keeps the starting symmetry unless such an order lowers it. All this is at 0 K, for perfectly ordered crystals, without zero-point energy, spin–orbit coupling or a Hubbard U. VASP gives the energies, forces and stresses, and our own optimiser moves the atoms and the cell, with the stress corrected for the finite cutoff."}, "structure": {"cell": {"a": 14.579, "b": 17.507, "c": 4.142}, "sites": [["La", "4g", 0.248, 0.0991, 0], ["La", "4g", 0.3213, 0.8482, 0], ["La", "4g", 0.4489, 0.2827, 0], ["Lu", "2a", 0, 0, 0], ["Lu", "2c", 0, 0.5, 0], ["Se", "4g", 0.1022, 0.2441, 0], ["Se", "4g", 0.1279, 0.8914, 0], ["Se", "4g", 0.1868, 0.71, 0], ["Se", "4g", 0.1878, 0.4765, 0], ["Se", "4g", 0.4091, 0.5782, 0], ["Se", "4g", 0.4749, 0.1056, 0]], "relaxed_in": "vdW-DF-cx", "starting_structure": "a measured one from the Crystallography Open Database", "before_relaxation": {"space_group": "Pnnm", "cell": {"a": 14.62, "b": 17.574, "c": 4.154}, "sites": [["La", "4g", 0.2483, 0.0998, 0], ["La", "4g", 0.3191, 0.8488, 0], ["La", "4g", 0.4509, 0.2814, 0], ["Lu", "2a", 0, 0, 0], ["Lu", "2c", 0, 0.5, 0], ["Se", "4g", 0.105, 0.2457, 0], ["Se", "4g", 0.1255, 0.8902, 0], ["Se", "4g", 0.1866, 0.7102, 0], ["Se", "4g", 0.1875, 0.4764, 0], ["Se", "4g", 0.4091, 0.5785, 0], ["Se", "4g", 0.4767, 0.1051, 0]]}}, "values": {"volume_Å3_per_atom": 26.43, "density_g_per_cm3": 6.69, "formation_energy_eV_per_atom": -2.033, "band_gap_eV": 0.28, "least_direct_gap_eV": 0.28, "magnetic_order": "none"}, "measured": ["Measured at 193 K: a = 14.620 Å, b = 17.574 Å and c = 4.154 Å (Jin et al., Inorganic Chemistry, 2007; COD 4338937). The relaxed volume is 0.9% smaller. In the measured cell, the relaxed fractional coordinates put every atom within 0.05 Å of its measured place."], "notes_on_the_results": {"notes": ["Relaxed La₃LuSe₆: space group Pnnm, 40 atoms in the primitive cell, 26.43 Å³ per atom, 6.69 g/cm³", "Neighbours: La1 has 8 Se at 2.99 to 3.31 Å [1 more Se at 4.04 Å]. La2 has 7 Se at 2.92 to 3.12 Å. La3 has 8 Se at 3.03 to 3.20 Å. Lu1 has 6 Se (2 at 2.66 and 4 at 2.81 Å) [LuSe₆ octahedron, angles 85 to 95°]. Lu2 has 6 Se (2 at 2.77 and 4 at 2.80 Å) [LuSe₆ octahedron, angles 85 to 95°]. Se1 and Se3 have 5 La at 2.98 to 3.31 Å. Se2 has 1 Lu at 2.66 Å and 3 La (1 at 2.92 and 2 at 3.03 Å). Se4 has 1 Lu at 2.77 Å and 4 La (2 at 3.06 and 2 at 3.13 Å). Se5 and Se6 have 2 Lu at 2.80 to 2.81 Å and 3 La at 3.08 to 3.31 Å.", "Formation energy: −2.033 eV per atom, from double hcp La (space group P6_3/mmc), hcp Lu (space group P6_3/mmc) and trigonal Se (space group P3_121).", "Magnetism: no moments survive from a start with parallel spins.", "Band gap (vdW-DF-cx): 0.28 eV, direct, at Γ."]}, "run_times": {"this_calculation": ["The learned potential PET-MAD, first guess at the structure, which DFT may not use (40 atoms): 10 s on 4 vCPUs (AMD EPYC).", "VASP, vdW-DF-cx single point, 3 runs (40 atoms): from 7.2 min (6 k-points, spin-polarised, light settings) to 23 min (32 k-points) on 32 vCPUs, summing to 49 min.", "The learned potential PET-OMat, finite-difference Hessian to precondition DFT's relaxation (40 atoms): 12 s on 4 vCPUs (AMD EPYC).", "VASP, vdW-DF-cx relaxation (40 atoms, 10 k-points, 4 steps): 38 min on 32 vCPUs (AMD EPYC).", "VASP, vdW-DF-cx single point with band energies (40 atoms, 24 k-points, bands at 73 k-points): 94 min on 32 vCPUs (AMD EPYC).", "Together these used 96 vCPU-hours."]}}